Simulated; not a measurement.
{"formula": "BaGeTeO6", "space_group": "P-6c2", "property": "point defect", "of": {"defect": "Ge on Te's site"}, "method": {"name": "HSE06 supercell at one k-point, with the atoms held where r²SCAN left them after a search in PBEsol, and corrected for its size", "program": "VASP 6.6.1, with our DFT code for the band gap and the permittivities, and pydefect 0.10.1 for the correction", "known_error": "This sort of defect wasn't checked systematically, but donors' levels deeper than 0.1 eV were 0.3 eV from measured ones on average, and anion vacancies' 0.5 eV; it binds localised holes less deeply than our study in r²SCAN, by up to 2 eV in the widest gaps."}, "notes": ["Charges from +2 to −2 were calculated, in a supercell of 72 atoms whose images lie 10.2 Å apart. There, at one mean-value k-point, away from Γ, VASP relaxed 20 defect structures with PBEsol, and then, with r²SCAN, the best at each charge that the defect held. A relaxation stops, often at its first step in the second functional, once it is predicted to gain under 4 meV more in the first or 8 meV in the second, and that gain is counted. One that runs out of steps may have up to 50 meV left. The size correction (after Kumagai and Oba) uses a static permittivity of 7.7 to 9.7 by axis.", "VASP then ran HSE06 on four of the defect's structures and on the perfect cell, with the atoms held. Those are the states that were stable in r²SCAN or might become so, and the hybrid hasn't tested any other charge. The valence-band top is the perfect cell's highest level, moved by r²SCAN's step from its k-point to the true top, and the gap of 4.9 eV is HSE06's by our DFT code. These values leave out spin–orbit coupling, which hardly changes the ground state's gap.", "Only the nearest neighbours are listed, so longer bonds may be left out.", "The remaining notes are on the crystal's structure and ground state.", "The gap in r²SCAN is typically 20 to 30% too narrow, by our tests."], "caution": "Some of these results are doubtful; see the notes after them.", "structure": {"cell": {"a": 5.109, "c": 11.669}, "sites": [["Ba", "2b", 0, 0, 0.25], ["Ge", "2c", "1/3", "2/3", 0], ["Te", "2e", "2/3", "1/3", 0], ["O", "12l", 0.0039, 0.3885, 0.093]], "relaxed_in": "r²SCAN", "starting_structure": "a calculated one from the Open Quantum Materials Database"}, "values": {"host_band_gap_eV": 4.95, "stable_charges": [1, -1, -2], "transition_levels": [{"charges": "+1/-1", "above_valence_band_eV": 1.42, "below_conduction_band_eV": 3.52}, {"charges": "-1/-2", "above_valence_band_eV": 2.37, "below_conduction_band_eV": 2.58}]}, "ground_state": {"method": "r²SCAN", "program": "our DFT code", "energy_above_hull_meV_per_atom": 0, "magnetic_order": "none"}, "notes_on_the_results": {"notes": ["As the Fermi level rises through the gap, the defect's charge goes from +1 to −1, then −2. (+1/−1) lies 1.42 eV above the valence-band top and 3.52 eV below the conduction-band bottom. It takes more than one electron at once (negative U), and there the charge 0 lies 0.83 eV higher. (−1/−2) lies 2.37 eV above the valence-band top and 2.58 eV below the conduction-band bottom.", "Counting from the valence-band top, the study from r²SCAN's energies, in the same gap, has (+1/−1) unsettled at 1.13 eV; (−1/−2) at 2.88 eV. That study's energy at a charge of −1 isn't plain r²SCAN's, whose self-interaction tends to spread a carrier. The trapped hole's energy is taken from its orbital, as calculated in the same structure without that carrier.", "At a charge of −2, it has 6 O at 1.91 Å, where Te had 6 O at 1.93 Å. At a charge of −1, with one unpaired electron and 91% of the atoms' spin on two O, it has 6 O at 1.87 to 1.95 Å, where Te had 6 O at 1.93 Å. At a charge of +1, with one unpaired electron and 93% of the atoms' spin on three O, it has 5 O at 1.78 to 1.91 Å, where Te had 6 O at 1.93 Å (of which 1 O is now 2.54 Å away), and lies 0.7 Å off the site, and one O atom has moved 0.9 Å towards the defect's site, and two O have formed a bond of 1.40 Å.", "At a charge of +1, HSE06 leaves a force of 1.0 eV/Å, net of any in the perfect cell, on an atom, so that state might gain up to some tenths of an eV by relaxing. With self-interaction taken out, the study in r²SCAN traps a hole 2.88 eV from the valence-band top, at a charge of −1. Methods can differ by half an eV or more on such a carrier, even on one structure.", "HSE06 often makes so wide a gap too narrow, by a few tenths of an eV or, in the widest, by over 2 eV, so levels may lie further from one edge or both than is given, and one just inside the true gap may be missed."]}, "run_times": {"this_property": ["Our DFT code, r²SCAN single point (18 atoms, 50 k-points): 15 s on 4 vCPUs (AMD EPYC).", "Our DFT code, HSE06 single point with band energies (18 atoms, 32 k-points, bands at 1 k-point): 45 s on 16 vCPUs (AMD EPYC).", "Our DFT code, r²SCAN single point with band energies (18 atoms, 108 k-points, bands at 4 k-points): 20 s on 4 vCPUs (AMD EPYC).", "Our DFT code, r²SCAN DFPT Γ-point phonons, permittivity and Born charges with their ground state (18 atoms, 50 k-points, further k-points of its own for the field's response): 74 s on 16 vCPUs (Intel Xeon).", "pydefect, finite-size charge corrections, 30 runs: 2 to 5 s each on 4 vCPUs, summing to 77 s.", "Its runs, timed or not, include those on the perfect crystal, and the semilocal search for the defect's structures."]}}